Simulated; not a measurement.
{"formula": "Al6(BO3)5F3", "space_group": "P6_3/m", "property": "Seebeck coefficient against doping and temperature", "of": {"carriers": "electrons"}, "method": {"name": "Boltzmann equation at a constant relaxation time, on HSE06's bands with spin–orbit coupling, as our own script fitted them to its levels and r²SCAN's", "program": "The DFT code and BoltzTraP2 26.3.1", "known_error": "In our only tests with gaps over 1 eV in r²SCAN, on three oxides and TiCoSb, whose gaps reach 2.2 eV, it fell short of all 14 measured coefficients, typically by a third. Our checks add no k-points between the lines that a note describes, so a value can occasionally be off by several times what they show, above all where many bands cross near an edge, as in a supercell."}, "notes": ["Each mass is that of one parabolic band with as many electrons and the same conductivity or Seebeck coefficient.", "The values without an axis are for grains of all orientations side by side.", "While one sign of carrier conducts, the coefficient depends on how the relaxation time changes with energy, and not on its length. The second set of values has scattering in proportion to the density of states, which in doped crystals missed measurements by more, nearly always falling short, and sometimes had the wrong sign.", "The highest power factor is sought among the dopings of 10¹⁷ to 10²¹ per cm³ that give the coefficient the carriers' own sign, and leave the Fermi level within 0.5 eV of the gap.", "Doping only moves the Fermi level in the static crystal's bands, which is crude at 10²¹ per cm³. Phonon drag and polarons are left out, and whether the crystal can be so doped or so heated isn't calculated.", "The remaining notes are on the crystal's structure and ground state.", "The gap in r²SCAN is typically 20 to 30% too narrow, by our tests."], "values": {"net_doping_per_cm3": [1e+18, 1e+19, 1e+20, 1e+21], "seebeck_coefficient_microvolt_per_K": {"300 K": [-422, -230, -78, -12], "600 K": [-512, -316, -138, -21], "900 K": [-564, -367, -180, -32]}, "seebeck_coefficient_with_scattering_by_density_of_states_microvolt_per_K": {"300 K": [-377, -187, -47, 19], "600 K": [-461, -266, -92, 29], "900 K": [-510, -312, -127, 25]}, "seebeck_coefficient_by_axis_microvolt_per_K": {"a": {"300 K": [-423, -230, -78, -13], "600 K": [-513, -317, -139, -23], "900 K": [-566, -368, -181, -34]}, "c": {"300 K": [-421, -229, -77, -8], "600 K": [-510, -314, -136, -15], "900 K": [-561, -364, -176, -26]}}, "conductivity_over_relaxation_time_1e18_per_ohm_m_s": {"300 K": [0.047, 0.47, 4.4, 25], "600 K": [0.045, 0.44, 4.2, 23], "900 K": [0.041, 0.41, 3.8, 21]}, "conductivity_over_relaxation_time_by_axis_1e18_per_ohm_m_s": {"a": {"300 K": [0.048, 0.48, 4.5, 27], "600 K": [0.046, 0.45, 4.3, 25], "900 K": [0.042, 0.42, 3.9, 22]}, "c": {"300 K": [0.046, 0.45, 4.2, 21], "600 K": [0.043, 0.42, 3.9, 20], "900 K": [0.038, 0.38, 3.6, 18]}}, "fermi_level_above_the_conduction_band_bottom_eV": {"300 K": [-0.06, 0.0, 0.13, 0.48], "600 K": [-0.18, -0.06, 0.11, 0.46], "900 K": [-0.32, -0.14, 0.07, 0.43]}, "conductivity_mass_in_electron_masses": {"300 K": [0.59, 0.6, 0.64, 1.1], "600 K": [0.63, 0.64, 0.67, 1.2], "900 K": [0.69, 0.69, 0.74, 1.4]}, "seebeck_mass_in_electron_masses": {"300 K": [0.57, 0.57, 0.58, 0.39], "600 K": [0.58, 0.58, 0.58, 0.35], "900 K": [0.58, 0.58, 0.58, 0.35]}, "highest_power_factor_over_relaxation_time_1e10_W_per_m_K2_s": {"300 K": 3.0, "600 K": 7.9, "900 K": 12}, "doping_at_that_power_factor_per_cm3": {"300 K": 4e+19, "600 K": 9e+19, "900 K": 1e+20}, "seebeck_coefficient_at_that_power_factor_microvolt_per_K": {"300 K": -136, "600 K": -143, "900 K": -160}, "gap_of_these_bands_eV": 8.22}, "structure": {"cell": {"a": 8.558, "c": 8.172}, "sites": [["Al", "12i", 0.0152, 0.3525, 0.0753], ["B", "4f", "1/3", "2/3", 0.5543], ["B", "6h", 0.2335, 0.231, 0.25], ["O", "6h", 0.3029, 0.1167, 0.25], ["O", "12i", 0.0884, 0.8035, 0.1017], ["O", "12i", 0.1501, 0.561, 0.5545], ["F", "6h", 0.1128, 0.5001, 0.25]], "relaxed_in": "r²SCAN", "starting_structure": "a measured one from the Crystallography Open Database"}, "ground_state": {"method": "r²SCAN", "program": "dft", "energy_above_hull_meV_per_atom": 0, "magnetic_order": "none"}, "notes_on_the_results": {"notes": ["The bands are r²SCAN's, corrected by a fit to HSE06's own levels at 33 k-points. Near the edges the fit misses a point that is left out of it by about 2 meV, on average.", "The bands have a gap of 8.22 eV, against a gap of 7.03 eV in r²SCAN with spin–orbit coupling.", "Within 0.3 eV of their bottom, the conduction bands have minima at Γ (one valley).", "The sums count the calculated bands' states within 1.2 eV of the band edges, with BoltzTraP2's limit on the Fermi function's argument (fd._FD_XMAX) set to 60. For the second set, our script finds the mean squared velocity at each energy in bins of 0.005 meV, on up to eight randomly shifted k-meshes.", "BoltzTraP2 interpolated the bands from 110 k-points that symmetry leaves distinct, and misses further points near the edges by about 2 meV. The crystal's lattice planes lie up to 8.2 Å apart, so each k-point near a band edge was put on a line of 20 across the zone, at right angles to those planes. As a check, the sums were repeated with lines of half as many, and with a Fourier series that is smoother from one line to the next, each time with other random shifts. That changes the given tables of Seebeck coefficients and conductivities by 5% or less, with a coefficient's size taken as at least 86 μV/K and at most 500."]}, "run_times": {"this_property": ["r²SCAN+SOC single point with band energies, 4 runs (58 atoms, 3×3×3 k-mesh): from 15 s (bands at 4 k-points) to 88 s (bands at 47 k-points) on 16 vCPUs (AMD EPYC), summing to 2.8 min.", "Gaussian-process model of a hybrid's correction to the bands, 3 runs: 1 to 2 s each on 4 vCPUs (AMD EPYC), summing to 4 s.", "HSE06+SOC single point with band energies, 5 runs (58 atoms, 2×2×2 k-mesh, light settings): from 2.4 min to 2.8 min (both of those: bands at 6 k-points) on 32 vCPUs (AMD EPYC), summing to 13 min.", "r²SCAN+SOC single point with band energies, 2 runs (58 atoms, 3×3×3 k-mesh, bands at 43 k-points): 3.5 to 4.0 min each on 16 vCPUs (Intel Xeon).", "BoltzTraP2, band interpolation and Boltzmann transport, 3 runs (58 atoms, 27 bands): from 34 s (110 irreducible k-points) to 44 s (60 irreducible k-points) on 4 vCPUs (Intel Xeon), summing to 1.9 min.", "BoltzTraP2, band interpolation and search for valleys (58 atoms, 27 bands, 30 irreducible k-points): 3 s on 4 vCPUs (Intel Xeon).", "Together these used 9.7 vCPU-hours."]}}